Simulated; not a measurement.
{"formula": "MnTiVSe4", "space_group": "Cm", "property": "lattice thermal conductivity", "of": {"temperature_K": 600}, "method": {"name": "the phonons' Boltzmann equation with three-phonon, four-phonon and isotope scattering but none by spins, and wave-like tunnelling between branches, on forces from r²SCAN", "program": "The DFT code, phono3py 4.13 and FourPhonon 1.3, with our own scripts for the force constants", "known_error": "In our test of r²SCAN near 300 K on 7 crystals with such strongly damped phonons, it was typically a factor of 1.4 from the measured value, and mostly too low. None of those was a metal or a magnet, or held hydrogen."}, "notes": ["The crystal is taken as perfectly ordered, and any mixing of its elements on one kind of site, as in a solid solution, would usually lower the conductivity, and greatly if their masses differ widely.", "The conductivity is a mean over directions, for the perfect lattice as it is at 0 K, whether or not that survives to this temperature.", "The force constants were fitted to the forces in 100 randomly displaced supercells, without the long-range forces of Born charges, for which the crystal's gap in r²SCAN is too narrow.", "The strongest bonds set the cubic forces' share, which says little of a loosely held atom.", "The carriers' medians are weighted by the heat that each mode carries, and that of the free path needn't be the product of the other two. These medians follow whichever modes still carry the heat, so more scattering can raise them.", "Branches are counted from the lowest at each wavevector.", "The phonons' mesh has 1,530 wavevectors, and a listed mode's share of the heat is that of all its equivalent wavevectors together. The modes nearest Γ also stand for the longer waves that the mesh misses, so their shares, and those of the lowest frequencies, depend on the mesh.", "Tunnelling between branches is in the conductivity, and is left out of the shares of the heat and of the medians.", "An element's sites are numbered in the order in which the structure lists them.", "The heat capacity and the diffusivity too are the vibrations' alone.", "Wavevectors q are in the reciprocal axes of the conventional cell.", "The remaining notes are on the crystal's structure and ground state.", "r²SCAN can choose the wrong magnetic order, or give one to a crystal that really has none."], "caution": "Some of these results are doubtful; see the notes after them.", "values": {"conductivity_W_per_m_K": 1.5, "conductivity_by_axis_W_per_m_K": {"a": 1.1, "b": 2.0, "c": 1.5}, "principal_conductivities_W_per_m_K": [1.1, 1.5, 2.0], "isotopically_pure_conductivity_W_per_m_K": 1.5, "conductivity_in_100_nm_grains_W_per_m_K": 1.3, "conductivity_by_axis_within_one_100_nm_grain_W_per_m_K": {"a": 0.95, "b": 1.8, "c": 1.3}, "frequency_below_which_heat_is_carried_in_100_nm_grains_cm-1": {"50%": 59, "90%": 134}, "percent_of_heat_by_the_lowest_three_branches_in_100_nm_grains": 77, "lattice_thermal_diffusivity_mm2_per_s": 0.77, "isochoric_heat_capacity_MJ_per_m3_K": 2.0, "heat_carriers": {"median_free_path_nm": 9.3, "median_speed_km_per_s": 2.4, "median_lifetime_ps": 3.7, "percent_of_heat_capacity_that_carries_half_the_heat": 1.2}, "frequency_below_which_heat_is_carried_cm-1": {"50%": 53, "90%": 124}, "percent_of_heat_by_frequency_cm-1": {"0 to 20": 8, "20 to 40": 29, "40 to 60": 22, "60 to 80": 17, "80 to 100": 8, "100 to 120": 5, "120 to 140": 3, "140 to 160": 2, "160 to 180": 1, "over 180": 4}, "percent_of_heat_by_branch": {"1": 23, "2": 29, "3": 29, "4": 3, "5": 4, "6": 2, "7 to 21": 11}, "modes_that_carry_the_most_heat": [{"branch": 3, "at": "q = (0, 1/17, 0)", "equivalent_wavevectors": 2, "frequency_cm-1": 25, "speed_km_per_s": 4.6, "lifetime_ps": 29, "percent_of_heat": 3.1}, {"branch": 3, "at": "q = (1/5, 0, 0)", "equivalent_wavevectors": 2, "frequency_cm-1": 22, "speed_km_per_s": 4.1, "lifetime_ps": 30, "percent_of_heat": 2.4}, {"branch": 3, "at": "q = (0, 1/17, 1/9)", "equivalent_wavevectors": 4, "frequency_cm-1": 39, "speed_km_per_s": 4.5, "lifetime_ps": 9.9, "percent_of_heat": 1.8}, {"branch": 3, "at": "q = (1/5, 1/17, −1/9)", "equivalent_wavevectors": 4, "frequency_cm-1": 37, "speed_km_per_s": 4.3, "lifetime_ps": 9.1, "percent_of_heat": 1.6}, {"branch": 1, "at": "q = (1/5, 1/17, 0)", "equivalent_wavevectors": 4, "frequency_cm-1": 18, "speed_km_per_s": 2.5, "lifetime_ps": 28, "percent_of_heat": 1.5}, {"branch": 2, "at": "q = (0, 1/17, 0)", "equivalent_wavevectors": 2, "frequency_cm-1": 15, "speed_km_per_s": 2.8, "lifetime_ps": 34, "percent_of_heat": 1.4}, {"branch": 3, "at": "q = (1/5, 0, −1/9)", "equivalent_wavevectors": 2, "frequency_cm-1": 29, "speed_km_per_s": 4.5, "lifetime_ps": 12, "percent_of_heat": 1.4}, {"branch": 2, "at": "q = (1/5, 1/17, −1/9)", "equivalent_wavevectors": 4, "frequency_cm-1": 23, "speed_km_per_s": 2.8, "lifetime_ps": 17, "percent_of_heat": 1.2}], "heat_capacity_weighted_anharmonic_linewidth_percent_of_frequency": 4.0, "cubic_forces_at_classical_thermal_displacements_percent_of_harmonic": 26, "four_phonon_percent_of_heat_carrying_phonons_scattering": 11, "tunnelling_percent_of_conductivity": 15}, "structure": {"cell": {"a": 13.708, "b": 3.642, "c": 6.355, "beta": 116}, "sites": [["Mn", "2a", 0, 0, 0], ["Ti", "2a", 0.259, 0, 0.294], ["V", "2a", 0.7516, 0, 0.7144], ["Se", "2a", 0.1247, 0, 0.4533], ["Se", "2a", 0.3674, 0, 0.0229], ["Se", "2a", 0.6435, 0, 0.9753], ["Se", "2a", 0.8863, 0, 0.5362]], "relaxed_in": "r²SCAN", "starting_structure": "a calculated one from the Open Quantum Materials Database"}, "ground_state": {"method": "r²SCAN", "program": "dft", "energy_above_hull_meV_per_atom": 0, "magnetic_order": "antiferromagnetic"}, "notes_on_the_results": {"notes": ["The direction of the lowest principal value lies 4° from the normal to b and c.", "The forces are those of the antiferromagnetic state that was calculated, at 0 K. Its spins then have less symmetry than the crystal, so the fit averages the force constants over their domains, and misses the harmonic forces by 1.7%. Heat that the spins carry is left out, and so is their scattering of phonons. That scattering would lower the lattice's part, above all where the spins are disordered. In our test at 300 K, MnF₂, MnO and MnTe, and NiO and Fe₂O₃ with a U, came out at 0.7 to 1.4 times their measured conductivities, but Cr₂O₃ at 3.4 times.", "The conductivity would be 12% higher without four-phonon scattering, and unchanged in the relaxation-time approximation.", "Our own correction for the longest sound waves, which phono3py's mesh samples poorly, gives 9% of the conductivity.", "The grains' walls are taken to scatter every phonon. The conductivity in grains includes 0.23 W/(m K) of tunnelling, which was calculated again with the walls' scattering added to the modes' widths. The values by axis within one grain include tunnelling.", "Tunnelling isn't calculated again for the mean values without four-phonon scattering and with one isotope of each element, but is held at 0.23 W/(m K).", "By the fitted force constants, the lowest optical mode at Γ is 92 cm⁻¹, moving the atoms mostly along b, with 48% of its kinetic energy on Se (33% on Se4 and 12% on Se2), 25% on Mn and 23% on Ti; and the lowest mode of the waves that double the cell, at the zone-boundary point q = (1, 0, 0), is 46 cm⁻¹, moving the atoms mostly along b, with 69% of its kinetic energy on Se (22% on Se4 and 21% on Se1), 14% on V and 14% on Ti. A mode can be low because its atoms are heavy, so these shares needn't show which atom is held most loosely.", "At 600 K its phonons are strongly damped. Heat then also shifts their frequencies, which is left out, and can change the value by a third or more.", "A separate calculation of its harmonic spectrum, by frozen waves, found no imaginary mode at its own wavevectors.", "The remaining notes are on the crystal's structure and ground state.", "In its magnetic order, a distortion shifts atoms by up to 0.01 Å, which is averaged out in the structure that is given.", "Calculated moments can open a gap as narrow as this crystal's in one that is really a metal, as r²SCAN's do in TaSe₂, though a real gap may also be wider."]}, "run_times": {"this_property": ["Drawing of randomly displaced supercells: 2 s on 4 vCPUs (AMD EPYC).", "r²SCAN single point, 104 runs (spin-polarised): from 59 s (42 atoms, 24 k-points) to 5.8 min (70 atoms, 36 k-points) on 16 vCPUs, summing to 3.7 h.", "phono3py and FourPhonon, phonon Boltzmann transport with three-phonon scattering and randomly sampled four-phonon processes, after a fit of force constants to given forces (7 atoms, 1,530 three-phonon q-points): 5.4 min on 16 vCPUs (AMD EPYC).", "Together these used 61 vCPU-hours."]}}